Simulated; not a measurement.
{"formula": "K3Cr2P3S12", "space_group": "P2_1/c", "property": "relaxed structure and ground state", "method": {"name": "PBEsol", "program": "dft", "in_general": "The crystal is relaxed with density functional theory in a plane-wave PAW code, using PBEsol, a GGA functional, with spin. DFT starts from a learned potential's guess (PET-MAD or PET-OMat) where that lies near the starting structure, and from the starting structure too where the guess goes far. A few collinear magnetic orders are tried wherever a moment survives, and the relaxation keeps the starting symmetry unless such an order lowers it. All this is at 0 K, for perfectly ordered crystals, without zero-point energy, spin–orbit coupling, a Hubbard U or long-range dispersion forces."}, "values": {"volume_Å3_per_atom": 26.39, "density_g_per_cm3": 2.2, "formation_energy_eV_per_atom": -0.723, "band_gap_eV": 1.47, "least_direct_gap_eV": 1.48, "magnetic_order": "antiferromagnetic", "net_spin_moment_μB_per_formula_unit": 0.0, "largest_atomic_spin_moment_μB": 2.55}, "structure": {"cell": {"a": 9.721, "b": 12.316, "c": 19.261, "beta": 113.74}, "sites": [["K", "4e", 0.2066, 0.1204, 0.207], ["K", "4e", 0.2742, 0.0645, 0.5442], ["K", "4e", 0.3047, 0.0869, 0.8735], ["Cr", "4e", 0.2356, 0.7373, 0.7939], ["Cr", "4e", 0.2237, 0.7237, 0.6066], ["P", "4e", 0.0277, 0.1731, 0.3507], ["P", "4e", 0.2393, 0.7374, 0.4517], ["P", "4e", 0.484, 0.6359, 0.7517], ["S", "4e", 0.0645, 0.6679, 0.6712], ["S", "4e", 0.0588, 0.6244, 0.0733], ["S", "4e", 0.0841, 0.6053, 0.2545], ["S", "4e", 0.1103, 0.662, 0.8657], ["S", "4e", 0.1131, 0.6344, 0.4861], ["S", "4e", 0.2498, 0.165, 0.3878], ["S", "4e", 0.2931, 0.13, 0.7067], ["S", "4e", 0.3767, 0.6662, 0.4069], ["S", "4e", 0.3784, 0.5666, 0.6459], ["S", "4e", 0.3695, 0.6873, 0.0518], ["S", "4e", 0.3904, 0.7062, 0.2292], ["S", "4e", 0.39, 0.5788, 0.823]], "relaxed_in": "PBEsol", "starting_structure": "a measured one from the Crystallography Open Database", "before_relaxation": {"space_group": "P2_1/c", "cell": {"a": 9.733, "b": 12.061, "c": 19.311, "beta": 112.65}, "sites": [["K", "4e", 0.2, 0.1284, 0.203], ["K", "4e", 0.279, 0.0841, 0.551], ["K", "4e", 0.29, 0.1001, 0.886], ["Cr", "4e", 0.218, 0.7272, 0.781], ["Cr", "4e", 0.2227, 0.7207, 0.6046], ["P", "4e", 0.027, 0.1618, 0.354], ["P", "4e", 0.244, 0.7408, 0.462], ["P", "4e", 0.487, 0.6349, 0.746], ["S", "4e", 0.064, 0.6675, 0.665], ["S", "4e", 0.071, 0.628, 0.067], ["S", "4e", 0.091, 0.607, 0.253], ["S", "4e", 0.103, 0.668, 0.876], ["S", "4e", 0.115, 0.609, 0.474], ["S", "4e", 0.247, 0.1703, 0.387], ["S", "4e", 0.286, 0.123, 0.722], ["S", "4e", 0.358, 0.684, 0.399], ["S", "4e", 0.381, 0.56, 0.64], ["S", "4e", 0.383, 0.679, 0.062], ["S", "4e", 0.395, 0.703, 0.233], ["S", "4e", 0.411, 0.582, 0.832]]}}, "measured": ["Measured at an unlisted temperature: a = 9.733 Å, b = 12.061 Å, c = 19.311 Å and β = 112.65° (Coste et al., Journal of Solid State Chemistry 162, 195, 2001; COD 1525826). The relaxed volume is 0.9% larger. In the measured cell, the relaxed fractional coordinates put the farthest atom 0.39 Å from its measured place. One Cr atom's nearest P in the measured crystal lies at 2.85 Å, and in the relaxed one those two lie 3.05 Å apart. One P atom's 4 nearest S in the measured crystal lie at a mean of 2.11 Å, and in the relaxed one the same atoms lie at a mean of 2.06 Å. Either the calculation or the measurement may be at fault, since published coordinates are often much less sure than the cell."], "notes_on_the_results": {"notes": ["Relaxed K₃Cr₂P₃S₁₂: space group P2_1/c, 80 atoms in the primitive cell, 26.39 Å³ per atom, 2.20 g/cm³", "Neighbours: K1 has 9 S at 3.19 to 3.89 Å. K2 has 6 S at 3.17 to 3.33 Å. K3 has 6 S at 3.13 to 3.48 Å [1 more S at 4.02 Å]. Cr1 and Cr2 have 6 S at 2.35 to 2.44 Å [CrS₆ octahedron, angles 82 to 104°]. P1, P2 and P3 have 4 S at 1.99 to 2.12 Å. S1 has 1 P at 2.12 Å, 2 Cr at 2.43 and 2.44 Å and 2 K at 3.48 and 3.77 Å. S2, S3, S9 and S12 have 1 P at 2.05 to 2.06 Å, 1 Cr at 2.37 to 2.39 Å (P–S–Cr 88 to 90°) and 2 K at 3.20 to 3.39 Å. S4 and S5 have 1 P at 2.04 to 2.05 Å, 1 Cr at 2.37 to 2.40 Å (P–S–Cr 86 to 87°) and 1 K at 3.77 to 3.89 Å. S6 and S7 have 1 P at 1.99 Å and 3 K at 3.13 to 3.38 Å. S8 and S10 have 1 P at 2.05 to 2.06 Å, 1 Cr at 2.35 to 2.37 Å (P–S–Cr 86 to 87°) and 1 K at 3.20 to 3.22 Å. S11 has 1 P at 2.12 Å, 2 Cr at 2.41 and 2.42 Å and 1 K at 3.75 Å. The shortest Cr–Cr distance is 3.57 Å and K–P 3.77 Å.", "DFT ends in this structure both from the starting structure and from a learned potential's guess.", "Formation energy: −0.723 eV per atom, from bcc K (space group Im-3m), bcc Cr (space group Im-3m), black P (space group Cmce; measured enthalpies usually start from red P or else from white P, which lies higher) and orthorhombic S₈ (space group Fddd).", "Magnetism: antiferromagnetic, with no net moment. Spins are parallel out to 3.57 Å, and opposed in all of the Cr1–Cr2 pairs at 6.09 Å and in all of the Cr2–Cr2 pairs at 7.20 Å. The moments within atomic spheres, whose radii are about 0.4 of each atom's shortest bond and so grow with it, are Cr1 ±2.55, Cr2 ±2.54, S1 ±0.03, S11 ±0.04 μB.", "This is the lowest state found from 45 collinear starts. On the structure relaxed from parallel spins, rougher runs with fewer k-points give the states these energies in meV per Cr, by the share of pairs that are opposed: none of Cr1–Cr2 at 3.56 Å, all at 6.11 Å, none of Cr2–Cr2 at 7.16 Å and none of Cr1–Cr2 at 7.68 Å, −9.6; this order (none of Cr1–Cr2 at 3.56 Å, all at 6.11 Å, all of Cr2–Cr2 at 7.16 Å and none of Cr1–Cr2 at 7.68 Å), −9.6; none of Cr1–Cr2 at 3.56 Å, all at 6.11 Å, none of Cr2–Cr2 at 7.16 Å and all of Cr1–Cr2 at 7.68 Å, −9.6; all of Cr1–Cr2 at 3.56 Å, all at 6.11 Å, all of Cr2–Cr2 at 7.16 Å and none of Cr1–Cr2 at 7.68 Å, −3.1; parallel, 0. With each relaxed and with the full k-points, this state lies 9.2 meV per Cr below parallel spins. The list leaves out further states, from −9.5 up.", "Band gap (PBEsol): 1.47 eV, indirect, from the zone-boundary point k = (0.5, 0, 0) to Γ. The least direct gap is 1.48 eV, at Γ. Here k is in the reciprocal axes of the conventional cell."]}, "run_times": {"this_calculation": ["The learned potential PET-OMat, first guess at the structure, which DFT may not use (80 atoms): 22 s on 4 vCPUs (AMD EPYC).", "PBEsol single point, 50 runs (spin-polarised): from 14 s (80 atoms, 4 k-points, light settings) to 3.0 min (80 atoms, 24 k-points) on 16 vCPUs (AMD EPYC), summing to 23 min.", "PBEsol single point (80 atoms, 4 k-points, light settings): 35 s on 4 vCPUs (Intel Xeon).", "PBEsol relaxation, 5 runs (80 atoms, spin-polarised): from 39 s (4 k-points, 6 steps) to 2.6 min (6 k-points, 6 steps) on 16 vCPUs (AMD EPYC), summing to 8.6 min.", "PBEsol single point with band energies, 2 runs (80 atoms, 24 k-points, spin-polarised): 3.1 min (bands at 21 k-points) and 5.9 min (bands at 37 k-points) on 16 vCPUs (AMD EPYC).", "Together these used 11 vCPU-hours."]}}